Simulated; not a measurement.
{"formula": "Rb4Mg3H10", "space_group": "Cmce", "property": "large polarons", "method": {"name": "r²SCAN, by Fröhlich's model and Feynman's solution of it, from the band masses, the Born charges and the vibrations at Γ", "program": "dft", "known_error": "In our tests on six simple semiconductors and halides, the electrons' coupling lay within 20% of the value that follows from measurements in five (listed by Devreese, arXiv:cond-mat/0004497) and was half of it in CuCl (whose measured phonon we took from memory), and holes, edges of d or f bands and compounds of Pb, Bi or Po weren't tested."}, "notes": ["Masses are in electron masses, at the polar phonons' energy from each band edge, and α is the Fröhlich coupling. The model leaves out short-range forces, which can trap a carrier whatever its α.", "Here k is in the reciprocal vectors of the cell that is given.", "The remaining notes are on the crystal's structure and ground state.", "The gap in r²SCAN is typically 20 to 30% too narrow, by our tests."], "values": {"electron_frohlich_coupling": 2.27, "electron_polaron_binding_meV": 189, "electron_polaron_mass_m_e": 0.91, "hole_frohlich_coupling": 4.49, "hole_polaron_binding_meV": 390, "hole_polaron_mass_m_e": null, "mean_longitudinal_polar_phonon_meV": 80}, "structure": {"cell": {"a": 6.004, "b": 14.091, "c": 13.393}, "sites": [["Rb", "8f", 0, 0.04, 0.3611], ["Rb", "8f", 0, 0.243, 0.1042], ["Mg", "4a", 0, 0, 0], ["Mg", "8f", 0, 0.1239, 0.844], ["H", "8e", 0.25, 0.3856, 0.25], ["H", "8f", 0, 0.0252, 0.1447], ["H", "8f", 0, 0.2426, 0.3554], ["H", "16g", 0.2135, 0.0988, 0.9616]], "relaxed_in": "r²SCAN", "starting_structure": "a calculated one from the Materials Project"}, "ground_state": {"method": "r²SCAN", "program": "dft", "energy_above_hull_meV_per_atom": 0, "magnetic_order": "none"}, "notes_on_the_results": {"notes": ["ε∞ is 2.96 and ε₀ is 8.27, and 1/ε∞ − 1/ε₀, as a mean over directions, is 0.215. The longitudinal polar modes that screen most lie between 20 and 154 meV. One mean stands for them only roughly.", "Electrons, at a point near k = (0.44, 0, 0): the conductivity mass is 0.58, and α uses ⟨√m⟩² = 0.56. Summed over the polar modes, α is 2.27, and with a mean phonon of 80 meV the length √(ħ/2mω) is 9.2 Å. The polaron is bound by 189 meV, and its mass is 0.91.", "Holes, at the zone-boundary point k = (0, 1, 0): the conductivity mass is 2.3, and α uses ⟨√m⟩² = 2.3. Summed over the polar modes, α is 4.49, and with a mean phonon of 81 meV the length √(ħ/2mω) is 4.5 Å. The polaron is bound by 390 meV, and its mass is 12. With the band's anisotropy, the coupling adds to the polaron's mass, to first order, as α = 6.14 would in a round band. By direction and band, the masses run from about 0.90 to 15 or more, so one mass stands for them only roughly. The polaron's mass counts as no value, since at so strong a coupling it rises steeply with any error in α, and the carrier may trap itself. Many carriers would lie further from the edge than the band was followed, so the conductivity mass and the polaron's mass are rough. Another valley at a point near k = (0.42, 0, 0.39), 0.09 eV further from the gap, is left out.", "Each band within 0.12 eV of an edge is calculated out to 0.4 Å⁻¹ from it, and interpolated smoothly between the calculated directions. The conductivity mass is from the carriers' mean squared speed in those bands, by Boltzmann's weights. Their kT is set to two fifths of the phonons' energy, so that a parabolic band's current would be carried at that energy.", "For the coupling and the range of masses, a band is taken as a parabola in each direction, which understates α and the polaron's mass where it flattens further out. Where it doesn't reach the phonons' energy, the parabola is fitted where it comes nearest to that, and is rough. In the coupling, a split-off band counts by its Boltzmann factor at 300 K, or is left out if it's over 0.04 eV away and flat in some direction. A polaron's mass is the conductivity mass times the factor that Feynman's whole solution gives for the ellipsoid that best fits its band."]}, "run_times": {"this_property": ["r²SCAN DFPT Γ-point phonons, permittivity and Born charges with their ground state (34 atoms, 16 k-points, further k-points of its own for the field's response): 1.7 min on 16 vCPUs (Intel Xeon).", "r²SCAN single point with band energies, 6 runs (34 atoms, 16 k-points): from 8 s (bands at 23 k-points) to 37 s (bands at 98 k-points) on 16 vCPUs (Intel Xeon), summing to 97 s.", "Together these used 53 vCPU-minutes."]}}